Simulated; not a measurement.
{"series": "Knocking Ti, kicked with any ligands of its own, off bare TiN(100), along the normal, after a modification (added H)", "what_changes": "the coverage, and with it the site", "about": "These values are gathered from the members' own records, and the series may have further members that aren't given here. A pair of members is compared in the methods that have both. The methods disagree on it if two put it in opposite orders, each by more than any stated margin, and it's otherwise too close to tell if one is within that margin. Signs are counted likewise. A percentage is null where the mean size is within the margin. Agreement between methods doesn't show that they're right.", "quantities": [{"quantity": "the least kick that takes it off, in eV", "methods_and_checks": ["Molecular dynamics in r²SCAN in VASP, on few k-points, with each threshold found to within 3%. Where surfaces are compared, each has one site, chosen for its few bonds to the host, and beside a foreign atom if any is. It needn't be the easiest site. A group's atoms all get the same velocity, and the threshold for a recoil of just one of them could be quite different. A sample was searched again in other functionals. Three thresholds in r²SCAN were checked against electron-beam damage. A threshold's largest part is the energy to free an atom, which was checked by 24 elements' cohesive energies, without zero-point or spin–orbit terms. In r²SCAN those are a mean of 0.36 eV (6%) off, and the differences between elements 0.51 eV (25%), of which 94% have the right sign. The three thresholds meet the marks that were set beforehand, and those differences miss theirs, of 20%. Neither check has a surface of this sort, so it's unchecked."], "members": [{"member": "none: Ti from atom 48, with 5 bonds to N", "r²SCAN": 9.03}, {"member": "1 in the cell, or 1.4 per nm²: TiH from atom 48, with 5 bonds to N", "r²SCAN": 8.72}, {"member": "2 in the cell, or 2.8 per nm²: TiH from atom 40, with 5 bonds to N", "r²SCAN": 8.64}, {"member": "4 in the cell, or 5.6 per nm²: TiH from atom 51, with 5 bonds to H and N", "r²SCAN": 8.41}, {"member": "6 in the cell, or 8.4 per nm²: TiH from atom 51, with 5 bonds to H and N", "r²SCAN": 8.57}, {"member": "8 in the cell, or 11.2 per nm²: TiH from atom 54, with 5 bonds to H and N", "r²SCAN": 8.63}, {"member": "12 in the cell, or 16.8 per nm²: Ti from atom 56, with 6 bonds to H and N", "note": "TiH₃ leaves. It probably has to squeeze past another atom.", "r²SCAN": 8.24}, {"member": "16 in the cell, or 22.4 per nm²: Ti(NH₃) from atom 56, with 6 bonds to H and N", "note": "TiH₂(NH₃) leaves. Its own record lists doubts.", "r²SCAN": 8.68}]}, {"quantity": "the frozen removal energy, in eV", "methods_and_checks": ["In VASP, on few k-points. The energy to take the kicked atoms far away with every atom frozen, theirs and the slab's, as single points on the r²SCAN structure. The slab and the free atoms are each neutral, and each the lowest that a few starting spins led to. The other methods start from r²SCAN's electronic states, and only rVV10 has long-range dispersion. Nothing relaxes, so it's more than a desorption energy. It can't be measured."], "members": [{"member": "none: Ti from atom 48, with 5 bonds to N", "r²SCAN": 9.31, "r²SCAN+rVV10": 9.62, "PBEsol": 10.83, "RPBE": 8.89}, {"member": "1 in the cell, or 1.4 per nm²: TiH from atom 48, with 5 bonds to N", "r²SCAN": 8.53, "r²SCAN+rVV10": 8.85, "PBEsol": 9.69, "RPBE": 7.83}, {"member": "2 in the cell, or 2.8 per nm²: TiH from atom 40, with 5 bonds to N", "r²SCAN": 8.51, "r²SCAN+rVV10": 8.83, "PBEsol": 9.66, "RPBE": 7.8}, {"member": "4 in the cell, or 5.6 per nm²: TiH from atom 51, with 5 bonds to H and N", "r²SCAN": 7.8, "r²SCAN+rVV10": 8.13, "PBEsol": 9.05, "RPBE": 7.16}, {"member": "6 in the cell, or 8.4 per nm²: TiH from atom 51, with 5 bonds to H and N", "r²SCAN": 7.8, "r²SCAN+rVV10": 8.14, "PBEsol": 9.07, "RPBE": 7.16}, {"member": "8 in the cell, or 11.2 per nm²: TiH from atom 54, with 5 bonds to H and N", "r²SCAN": 7.94, "r²SCAN+rVV10": 8.28, "PBEsol": 9.25, "RPBE": 7.28}, {"member": "12 in the cell, or 16.8 per nm²: Ti from atom 56, with 6 bonds to H and N", "r²SCAN": 8.7, "r²SCAN+rVV10": 9.01, "PBEsol": 10.22, "RPBE": 8.42}, {"member": "16 in the cell, or 22.4 per nm²: Ti(NH₃) from atom 56, with 6 bonds to H and N", "note": "Its own record lists doubts.", "r²SCAN": 8.47, "r²SCAN+rVV10": 8.92, "PBEsol": 9.8, "RPBE": 7.65}], "agreement": {"margin": 0.1, "all methods": {"on_each_member's_sign": {"agree": 8, "disagree": 0}, "on_each_pair's_order": {"agree": 23, "disagree": 2, "too_close_to_tell": 3}}, "r²SCAN+rVV10 against r²SCAN": {"on_each_member's_sign": {"agree": 8, "disagree": 0}, "on_each_pair's_order": {"agree": 23, "disagree": 0, "too_close_to_tell": 5}, "mean_difference": 0.34, "mean_absolute_difference_as_percent_of_the_mean_size": 4.1, "mean_absolute_difference_in_changes_between_members_as_percent_of_their_mean_size": 7.1}, "PBEsol against r²SCAN": {"on_each_member's_sign": {"agree": 8, "disagree": 0}, "on_each_pair's_order": {"agree": 24, "disagree": 0, "too_close_to_tell": 4}, "mean_difference": 1.31, "mean_absolute_difference_as_percent_of_the_mean_size": 15.7, "mean_absolute_difference_in_changes_between_members_as_percent_of_their_mean_size": 27.7}, "RPBE against r²SCAN": {"on_each_member's_sign": {"agree": 8, "disagree": 0}, "on_each_pair's_order": {"agree": 24, "disagree": 0, "too_close_to_tell": 4}, "mean_difference": -0.609, "mean_absolute_difference_as_percent_of_the_mean_size": 7.3, "mean_absolute_difference_in_changes_between_members_as_percent_of_their_mean_size": 32.2}}}]}